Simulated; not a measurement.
{"formula": "NaPuVF6", "space_group": "P-31c", "property": "relaxed structure and formation energy", "method": {"name": "r²SCAN+U (U = 1 eV on V)", "program": "dft", "known_error": "On oxides and halides with a U in our tests, it missed measured formation enthalpies by 0.03 eV per atom and volumes by 1% on average."}, "notes": ["A learned potential took the relaxation's first steps, and DFT finished it. No distortion of lower symmetry was looked for, except any that an order of spins or orbitals brings, so the crystal may be unstable against one.", "The values with spin–orbit coupling rest on a further run, with no atom moved and the spins started along c. All the others leave it out. With Pa to Cm we haven't tested the coupling's effect on the formation energy, which can differ much between functionals.", "The hull is built from a list of measured and predicted phases of these elements, in the same method. Most of those were relaxed by a learned potential and then loosely by DFT, which in a few left the potential's cell as it was.", "The energies of the metals with a U, and of O₂, F₂ and Cl₂, each have a shift that is fitted to measured formation enthalpies.", "In our tests on fluorides of Cr and Co, the method favoured the metal's higher valence by about 0.2 eV per metal atom, which bears on the energy above the hull.", "The density takes Pu's mass number as 244.", "Our list of phases has no other structure of this formula, so none was compared.", "A partly filled 5f shell has several states in r²SCAN, and a calculation can end in one that is up to 0.1 eV per atom above the lowest, with another gap and another ranking of the magnetic orders.", "The moments on plutonium are the spins alone, without the orbital moment, which opposes the spin and is usually as large or larger. The real moments on plutonium, and their order, may be quite different, or they may vanish. With five 5f electrons plutonium's real moment is about 1 μB at most, and with six it is zero, so a larger spin here doesn't mean a larger real moment.", "Plutonium has no stable isotope, so this crystal is radioactive.", "r²SCAN+U can choose the wrong magnetic order, or give one to a crystal that really has none."], "caution": "Some of these results are doubtful; see the notes after them.", "values": {"formation_energy_eV_per_atom": -3.472, "energy_above_hull_meV_per_atom": 70, "band_gap_eV": 1.03, "gap_is_direct": false, "least_direct_gap_eV": 1.05, "density_g_per_cm3": 5.4, "volume_Å3_per_atom": 14.77, "magnetic_order": "ferromagnetic", "kind_of_order_is_decided_in_this_method": false, "net_moment_μB_per_formula_unit": 8.0, "formation_energy_with_spin_orbit_eV_per_atom": -3.454, "band_gap_with_spin_orbit_eV": 1.04, "dimensions_of_bonding": 3, "is_polar": false, "nearest_neighbours_Å": {"V–F": 2.08, "Na–F": 2.25, "Pu–F": 2.31}, "neighbours": {"Na": "6 F at 2.25 Å [NaF₆ octahedron, angles 82 to 95°]", "Pu": "6 F at 2.31 Å [PuF₆ octahedron]", "V": "6 F at 2.08 Å [VF₆ octahedron]", "F": "1 V at 2.08 Å, 1 Na at 2.25 Å and 1 Pu at 2.31 Å"}, "shortest_distances_of_other_pairs_Å": {"Na–V": 3.17}, "lowest_mixture_of_other_formulas": [{"formula": "NaVF3", "space_group": "Pnma", "share_of_atoms": 0.556, "formation_energy_eV_per_atom": -3.008, "structure_is_from": "the Materials Project"}, {"formula": "PuF3", "space_group": "P6_3cm", "share_of_atoms": 0.444, "formation_energy_eV_per_atom": -4.209, "structure_is_by_analogy": true}], "energy_above_that_mixture_meV_per_atom": 70}, "structure": {"cell": {"a": 5.489, "c": 10.192}, "sites": [["Na", "2c", "1/3", "2/3", 0.25], ["Pu", "2b", 0, 0, 0], ["V", "2d", "2/3", "1/3", 0.25], ["F", "12i", 0.0244, 0.3514, 0.6342]], "relaxed_in": "r²SCAN+U (U = 1 eV on V)", "before_relaxation": {"source": "a calculated one from the Alexandria database", "space_group": "P-31c", "cell": {"a": 5.592, "c": 10.217}, "sites": [["Na", "2c", "1/3", "2/3", 0.25], ["Pu", "2b", 0, 0, 0], ["V", "2d", "2/3", "1/3", 0.25], ["F", "12i", 0.0258, 0.3488, 0.6332]]}}, "notes_on_the_results": {"notes": ["Opposed spins lay about as low or lower in the rougher runs, and that order may not have been relaxed in the structure by which parallel spins then gained, so the kind of order isn't decided.", "The formation energy is relative to bcc Na, distorted δ-Pu (not its usual form, antiferromagnetic in r²SCAN+U, unlike the real metal), V's fitted energy and F₂'s fitted energy.", "A distortion to a lower symmetry strains the crystal by up to 1.0% and shifts atoms by up to 0.03 Å, which is averaged out in the structure that is given. Before that averaging, Pu has 6 F (4 at 2.30 and 2 at 2.34 Å).", "Occupations of the d shells' natural orbitals, out of 1 for each spin, with U = 1 eV on V: V, majority 0.99 × 2, 0.98, 0.11 × 2 and minority 0.10 × 2, 0.03 × 3.", "Both edges of the gap belong to the majority spin. The least direct gap within one spin lies at M. r²SCAN puts the filled 5f levels of plutonium too high and the empty ones too low, so the real gap may be much wider than r²SCAN's, as it was by 1.5 to 2 eV in our tests of three dioxides."]}, "run_times": {"relaxation_and_ground_state": ["The learned potential PET-OMat, first guess at the structure, which DFT may not use (18 atoms): 7 s on 4 vCPUs (Intel Xeon).", "r²SCAN+U single point, 9 runs (18 atoms, spin-polarised): from 20 s (108 k-points, light settings) to 71 s (24 k-points) on 4 vCPUs, summing to 5.6 min.", "r²SCAN+U single point, 16 runs (spin-polarised): from 19 s (18 atoms, 196 k-points) to 5.5 min (36 atoms, 54 k-points, light settings) on 16 vCPUs, summing to 40 min.", "r²SCAN+U relaxation, 3 runs (spin-polarised, 7 steps): from 70 s (18 atoms, 75 k-points) to 9.9 min (36 atoms, 45 k-points) on 16 vCPUs, summing to 15 min.", "r²SCAN+U single point with band energies, 2 runs (18 atoms, 168 k-points, spin-polarised): 42 s (bands at 74 k-points) and 71 s (bands at 33 k-points) on 16 vCPUs.", "r²SCAN+U+SOC single point with band energies (18 atoms, 24 k-points, bands at 17 k-points): 2.4 min on 16 vCPUs (Intel Xeon).", "Together these used 16 vCPU-hours."]}}